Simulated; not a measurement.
{"formula": "C15H16FeO2", "space_group": "P2_1", "property": "relaxed structure and formation energy", "method": {"name": "r²SCAN+rVV10", "program": "dft", "known_error": "On molecular and organic crystals with hydrogen in our tests, none with a Hubbard U, it put 14 formation energies 0.1 eV per atom below their measured enthalpies, and made volumes 5% too small, on average. Its competing phases and elements may have used any of our builds. Put on one zero, their energies agreed within 0.13 meV per atom in nine of ten, but about one magnetic run in fifty ended in another state."}, "notes": ["The hull is built from a list of measured and predicted phases of these elements, in the same method. Most of those were relaxed by a learned potential and then loosely by DFT, which in a few left the potential's cell as it was.", "In our tests the cohesive energies of 22 transition metals missed by 0.4 eV per atom on average, and a compound carries its elements' errors in proportion.", "The formation energy leaves out zero-point energy, which matters with so much hydrogen.", "The cohesive energy is relative to free atoms, and not to free molecules.", "An organic compound can lie far above the hull and still keep, since its bonds change only over high barriers.", "The groups are judged by their atoms' distances, and leave out bonds to metals.", "A label such as H1 counts that element's sites, in the structure's order.", "Our list of phases has no other structure of this formula, so none was compared.", "In a crystal of molecules, the gap in r²SCAN+rVV10 was typically 35 to 45% narrower than by G₀W₀ in our tests."], "values": {"formation_energy_eV_per_atom": -0.136, "energy_above_hull_meV_per_atom": 181, "cohesive_energy_eV_per_atom": 4.95, "band_gap_eV": 3.19, "gap_is_direct": true, "least_direct_gap_eV": 3.19, "density_g_per_cm3": 1.6, "volume_Å3_per_atom": 8.67, "magnetic_order": "none", "covalent_groups_of_non_metals_per_formula_unit": {"C10H11O2": 1, "C5H5": 1}, "dimensions_of_bonding": 0, "is_polar": true, "nearest_neighbours_Å": {"H–C": 1.08, "C–O": 1.21, "C–C": 1.43, "Fe–C": 2.02}, "neighbours": {"Fe": "10 C (2 at 2.02, 4 at 2.03 and 4 at 2.04 Å)", "H1, H2, H3, H4, H5, H6, H7, H8, H9, H10, H11, H12, H13, H14, H15 and H16": "1 C at 1.08 to 1.10 Å", "C1, C2, C3, C4, C5, C6, C7, C10 and C14": "1 H at 1.08 Å, 2 C at 1.43 Å (C–C–C 108°) and 1 Fe at 2.02 to 2.04 Å", "C8 and C9": "2 H at 1.09 to 1.10 Å (107 to 108° apart) and 2 C at 1.51 to 1.54 Å (C–C–C 104 to 105°)", "C11": "3 C (2 at 1.43 and 1 at 1.50 Å) and 1 Fe at 2.02 Å", "C12": "1 O at 1.47 Å and 3 C (1 at 1.50, 1 at 1.52 and 1 at 1.54 Å)", "C13": "3 H at 1.09 Å and 1 C at 1.52 Å", "C15": "2 O at 1.21 and 1.34 Å (121° apart) and 1 C at 1.51 Å", "O1": "1 C at 1.21 Å", "O2": "2 C at 1.34 and 1.47 Å (112° apart)"}, "lowest_mixture_of_other_formulas": [{"formula": "CH4", "space_group": "I-43m", "share_of_atoms": 0.539, "formation_energy_eV_per_atom": -0.258, "structure_is_from": "the Materials Project"}, {"formula": "C", "share_of_atoms": 0.333}, {"formula": "Fe3O4", "space_group": "Fd-3m", "share_of_atoms": 0.069, "formation_energy_eV_per_atom": -1.677, "structure_is_from": "the Materials Project"}, {"formula": "H2O", "space_group": "R-3", "share_of_atoms": 0.059, "formation_energy_eV_per_atom": -1.067, "structure_is_from": "the Materials Project"}], "energy_above_that_mixture_meV_per_atom": 181}, "structure": {"cell": {"a": 5.629, "b": 12.446, "c": 8.517, "beta": 99.05}, "sites": [["Fe", "2a", 0.1299, 0.0006, 0.1172], ["H", "2a", 0.0399, 0.5262, 0.5927], ["H", "2a", 0.0554, 0.6959, 0.7919], ["H", "2a", 0.0381, 0.8355, 0.3689], ["H", "2a", 0.1094, 0.0623, 0.803], ["H", "2a", 0.1435, 0.7738, 0.0955], ["H", "2a", 0.1456, 0.8293, 0.5752], ["H", "2a", 0.1685, 0.6527, 0.3685], ["H", "2a", 0.2783, 0.3703, 0.8897], ["H", "2a", 0.3078, 0.5478, 0.0769], ["H", "2a", 0.2765, 0.4645, 0.4299], ["H", "2a", 0.384, 0.8933, 0.9075], ["H", "2a", 0.3528, 0.1958, 0.0801], ["H", "2a", 0.3813, 0.67, 0.5417], ["H", "2a", 0.3905, 0.3521, 0.3389], ["H", "2a", 0.3758, 0.5282, 0.7963], ["H", "2a", 0.4631, 0.9793, 0.6594], ["C", "2a", 0.0571, -0.0017, 0.8759], ["C", "2a", 0.08, 0.847, 0.0346], ["C", "2a", 0.092, 0.14, 0.2363], ["C", "2a", 0.0996, 0.05, 0.3408], ["C", "2a", 0.1458, 0.3975, 0.9597], ["C", "2a", 0.1599, 0.4913, 0.0576], ["C", "2a", 0.2054, 0.909, 0.933], ["C", "2a", 0.196, 0.8195, 0.4574], ["C", "2a", 0.2986, 0.7089, 0.4312], ["C", "2a", 0.3094, 0.1406, 0.1694], ["C", "2a", 0.3212, 0.9943, 0.3387], ["C", "2a", 0.4024, 0.8967, 0.4347], ["C", "2a", 0.4411, 0.4246, 0.4088], ["C", "2a", 0.4519, 0.0512, 0.2334], ["C", "2a", 0.4977, 0.7302, 0.3359], ["O", "2a", 0.3984, 0.1675, 0.7379], ["O", "2a", 0.4451, 0.3349, 0.658]], "relaxed_in": "r²SCAN+rVV10", "before_relaxation": {"source": "a measured one from the Crystallography Open Database", "space_group": "P2_1", "cell": {"a": 5.807, "b": 12.701, "c": 8.727, "beta": 99.64}, "sites": [["Fe", "2a", 0.1405, 0, 0.1163], ["H", "2a", 0.0017, 0.5245, 0.608], ["H", "2a", 0.0061, 0.6842, 0.7768], ["H", "2a", 0.0729, 0.833, 0.3805], ["H", "2a", 0.0981, 0.0559, 0.8148], ["H", "2a", 0.1478, 0.7902, 0.0736], ["H", "2a", 0.1793, 0.8247, 0.5587], ["H", "2a", 0.1901, 0.667, 0.3699], ["H", "2a", 0.2393, 0.3731, 0.9116], ["H", "2a", 0.2711, 0.5379, 0.072], ["H", "2a", 0.3039, 0.4662, 0.4398], ["H", "2a", 0.3501, 0.9028, 0.9039], ["H", "2a", 0.3579, 0.1853, 0.1079], ["H", "2a", 0.3723, 0.6778, 0.525], ["H", "2a", 0.3749, 0.3615, 0.3649], ["H", "2a", 0.3991, 0.5296, 0.7884], ["H", "2a", 0.4789, 0.9642, 0.6454], ["C", "2a", 0.0626, 0.0019, 0.8788], ["C", "2a", 0.0899, 0.8521, 0.0247], ["C", "2a", 0.1125, 0.1342, 0.241], ["C", "2a", 0.1156, 0.0445, 0.3373], ["C", "2a", 0.1274, 0.3988, 0.9668], ["C", "2a", 0.1453, 0.4916, 0.0572], ["C", "2a", 0.2035, 0.9158, 0.9293], ["C", "2a", 0.2141, 0.819, 0.4542], ["C", "2a", 0.3104, 0.7116, 0.4271], ["C", "2a", 0.3182, 0.1352, 0.1768], ["C", "2a", 0.33, 0.99, 0.3358], ["C", "2a", 0.4114, 0.896, 0.43], ["C", "2a", 0.4328, 0.4246, 0.4184], ["C", "2a", 0.4552, 0.0472, 0.235], ["C", "2a", 0.499, 0.7318, 0.335], ["O", "2a", 0.4021, 0.1706, 0.7374], ["O", "2a", 0.443, 0.3339, 0.6615]]}}, "measured": ["Measured at an unlisted temperature: a = 5.807 Å, b = 12.701 Å, c = 8.727 Å and β = 99.64° (Rybarczyk-Pirek et al., Acta Crystallographica E, 2005; COD 2205534). The relaxed volume is 7.1% smaller. In the measured cell, the relaxed fractional coordinates put every atom but H within 0.14 Å of its measured place, and every H within 0.33 Å. A measured place of H is often rough, above all where it was found with X-rays, which hardly see H and put it too near the atom that it is bonded to."], "notes_on_the_results": {"notes": ["DFT reaches this structure both by itself and after a learned potential has taken the relaxation's first steps. No distortion of lower symmetry was looked for, except any that an order of spins or orbitals brings, so the crystal may be unstable against one.", "Its volume ends 7% smaller than in the measured structure from which it began. The calculation leaves out thermal and zero-point expansion.", "The strongest bonds, judged by their lengths, form separate FeH₁₆C₁₅O₂ groups, and the shortest contact between those is H–H at 2.21 Å. Between atoms other than H it is C–O at 3.20 Å.", "The formation energy is relative to ferromagnetic bcc Fe, H₂ molecules, graphite and O₂ molecules.", "No moments survive from a start with parallel spins.", "The band gap is direct, at the zone-boundary point k = (0.5, 0, −0.5). The valence bands are as high at the zone-boundary point k = (0, 0, 0.5), to within 0.01 eV. Here k is in the reciprocal axes of the conventional cell."]}, "run_times": {"relaxation_and_ground_state": ["The learned potential PET-OMat, first guess at the structure, which DFT may not use (68 atoms): 59 s on 4 vCPUs (AMD EPYC).", "r²SCAN+rVV10 single point, 2 runs (68 atoms, spin-polarised): 13 s (12 k-points) and 20 s (20 k-points) on 16 vCPUs (AMD EPYC).", "r²SCAN+rVV10 relaxation, 5 runs (68 atoms): from 19 s (12 k-points, 6 steps) to 87 s (84 k-points, 2 steps) on 16 vCPUs, summing to 3.5 min.", "r²SCAN+rVV10 single point with band energies, 2 runs (68 atoms, 16 k-points): 25 s (bands at 32 k-points) and 29 s (bands at 72 k-points) on 16 vCPUs (AMD EPYC).", "Together these used 83 vCPU-minutes."]}}